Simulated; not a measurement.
{"formula": "CaEu2Al2Ge4", "space_group": "C2/m", "property": "Mössbauer parameters", "of": {"nucleus": "151Eu"}, "method": {"name": "r²SCAN", "program": "dft", "known_error": "In our tests its isomer shifts missed 26 measured ones by 1.3 mm/s on average, of a range of 14."}, "notes": ["The parameters are for atoms at rest. Velocities are for the γ ray of 21.54 keV. The coupling is eQVzz, for the ground level's tabulated quadrupole moment Q of +903 mb (Stone, IAEA, INDC(NDS)-0833, 2021).", "The isomer shift is against EuF₃, from the density at the nucleus by a straight line that is fitted to the measured shifts of 26 sites. It spreads the shifts of Eu(II) about half as widely again as they are measured. For Eu(III) it has held only in oxides and a fluoride. Beside Cl and Br, r²SCAN left that ion partly divalent, and its shift 4 mm/s too low. We haven't compared this nucleus's calculated couplings with measured ones.", "Spin–orbit coupling is left out, which can move the gradients at and beside Eu. In our tests it moved some heavy elements' by next to nothing, and Bi's in Bi₂Se₃ by over half.", "The gradients are those of the magnetic state, whose order, uneven filling of the orbitals or slight distortion can give a site a gradient or an asymmetry that the structure's symmetry forbids.", "In a metal, Eu that is really trivalent or of intermediate valence can come out too nearly divalent, with a shift that is several mm/s too low.", "The remaining notes are on the crystal's structure and ground state.", "r²SCAN puts Eu's filled 4f levels too high, which narrows the gap of a compound of divalent Eu or closes it, and its volume can be 5% too small.", "r²SCAN can choose the wrong magnetic order in a metal."], "values": {"sites": {"Eu": {"isomer_shift_mm_per_s": -9.3, "quadrupole_coupling_mm_per_s": -6.85, "Vzz_1e21_V_per_m2": -5.45, "asymmetry": 0.67, "Vzz_axis": "along b"}}}, "structure": {"cell": {"a": 12.176, "b": 4.139, "c": 8.689, "beta": 110.82}, "sites": [["Ca", "2a", 0, 0, 0], ["Eu", "4i", 0.3932, 0, 0.314], ["Al", "4i", 0.296, 0, 0.6481], ["Ge", "4i", 0.1, 0, 0.3858], ["Ge", "4i", 0.29, 0, 0.9451]], "relaxed_in": "r²SCAN", "starting_structure": "a calculated one from the Open Quantum Materials Database"}, "ground_state": {"method": "r²SCAN", "program": "dft", "energy_above_hull_meV_per_atom": 16, "magnetic_order": "ferromagnetic"}, "notes_on_the_results": {"notes": ["No hyperfine field is given, since in our tests at Eu and Gd its contact part was 3 to 8 times the whole measured field."]}, "run_times": {"this_property": ["r²SCAN single point with electric field gradients, 2 runs (9 atoms, spin-polarised): 44 s (972 k-points) and 80 s (1,920 k-points) on 16 vCPUs (AMD EPYC)."]}}